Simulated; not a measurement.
{"material": "A free film of polar orthorhombic (Pca2₁) ZrO2 with (100) faces, 6 layers of cations thick, at -3% biaxial strain, bare", "series": ["A free film of polar orthorhombic (Pca2₁) ZrO2 with (100) faces, 6 layers of cations thick, bare. What changes is the strain.", "A free film of a compound in the phase polar orthorhombic (Pca2₁) with (100) faces, 6 layers of cations thick, at -3% biaxial strain, bare. What changes is the compound.", "A free film of ZrO2 with faces that come from the fluorite cube's {100}, 6 layers of cations thick, at -3% biaxial strain, bare. What changes is the phase and its face."], "method": "Plane-wave PAW DFT in VASP 6.6.1, with static nuclei and a 600 eV cutoff, on a neutral periodic film of Zr12O24 with 14 Å of vacuum and a dipole correction. It was cut from the crystal's r²SCAN+rVV10 structure (indexed on a cell of 5.273, 5.062 and 5.085 Å at 90.0°, 90.0° and 90.0°), with a face of 4.910 × 4.932 Å at 90.0°. Energies are on a 2×2 k-mesh that is shifted off Γ. Levels are on a 2×2 one with Γ, which can miss a band's edge, and so are HSE06's energies, as differences from r²SCAN+rVV10's. One-shot HSE06 is HSE06's energy and levels on r²SCAN+rVV10's orbitals, without self-consistency. There is no vibrational energy, substrate or electrode. The learned potential PET-MAD, with an electrostatic term of ours, relaxed 172 arrangements of a face on 1 cut between the layers of cations, with the inside held, and then 10 whole films. It also relaxed 17 starts made from the forms that like films take at another thickness or strain, in a smaller cell or in a like compound. With steps from PET-MAD, r²SCAN+rVV10 relaxed 1 structure. No larger cell was searched, and no other phase unless this film or a like one fell into it. Every atom was free, with no symmetry. The other functionals' values are single points on that structure and on its crystal's. By our own marks, a film keeps its phase if at most a twentieth of its middle layers' bonds break, as few are new, and as vectors they lie within 0.35 Å of the crystal's on average. A bond that moves by over 1.2 Å counts as broken.", "known_errors": ["r²SCAN+rVV10's bare surface energies, as means over Wulff shapes, against 17 measured on oxides, nearly all by calorimetry on powders: 28% off on average (our mark is 25%), and 7 are too large in size; the changes between them are 79% off (mark 50%), and 37 of 49 go the right way. This missed our marks. The measurements disagree too: monoclinic ZrO2 has 3.45 J/m² by its heat of solution (Radha et al., 2009), and 1.93 by that of adsorbing water (Drazin and Castro, 2015).", "r²SCAN+rVV10's shifts of the outer atoms, against 18 from diffraction on TiO2, Al2O3, MgO and ZnO: 64% off on average (our mark is 40%), and 12 are too large in size; 16 of 18 have the right sign. This missed our marks.", "The crystals' ionisation energies in HSE06, one-shot or self-consistent, against 9 from photoemission on oxides and GaN: 7% off on average (our mark is 10%), and 3 are too large in size; the changes between them are 71% off (mark 50%), and 24 of 27 go the right way. This missed our marks.", "A search with twice the effort, from another seed, found a lower form, by over 0.02 J/m², in 0 of 40 bare films that keep their phase. The largest gain was 0.00 J/m², or 0% of their mean surface energy.", "The records give the forms so found, but a film with no such start may have missed as much.", "In PBEsol, Quantum ESPRESSO's energies for each area differ from VASP's by 1.1% on average, in 82 of our bare films.", "On average over the 319 of our bare ZrO2 films that had both, one-shot HSE06 differs from self-consistent HSE06 by 0.2% in the energy for each area, +0.05 eV (+0.6%) in the ionisation energy and +0.12 eV (+2.4%) in the gap."], "thickness_at_the_crystal's_density_nm": 1.61, "r²SCAN+rVV10_phase": "Of the 42 bonds that its middle has as cut, it has broken 0, and it has made 0 new. As vectors they lie 0.11 Å from the crystal's. The coordination there is 6.6. So it keeps its phase.", "energies": {"about": "The film's energy over that of its crystal under the same strain, for the area of its two faces, so it's their mean.", "surface_energy_J_per_m2": {"r²SCAN+rVV10": 1.858, "r²SCAN": 1.574, "PBEsol": 1.521, "LDA": 1.814, "one-shot HSE06": 1.416, "HSE06": 1.416, "spread_as_percent_of_the_main_value": 24}, "the_compound's_usual_phase": "monoclinic (P2₁/c)", "the_film's_energy_over_that_phase's_crystal_meV_per_cation": {"r²SCAN+rVV10": 577.5, "r²SCAN": 535.6, "PBEsol": 496.3, "LDA": 524.9, "one-shot HSE06": 497.3, "HSE06": 498.0}, "its_own_crystal's_part_of_that_meV_per_cation": {"r²SCAN+rVV10": 109.4, "r²SCAN": 139.1, "PBEsol": 113.2, "LDA": 67.9, "one-shot HSE06": 140.7, "HSE06": 141.4}}, "r²SCAN+rVV10_stress": {"about": "The film's stress beyond its crystal's, as the mean of its two faces. It's positive where a face would shrink, and x is along the cell's first axis.", "surface_stress_N_per_m": {"xx": -0.1, "yy": -0.62, "xy": -4.83}, "the_crystal's_own_GPa": {"xx": -11.26, "yy": -11.25, "xy": 0.02}}, "r²SCAN+rVV10_polarisation": {"cations'_mean_shift_against_the_anions_along_x_y_and_the_normal_A": {"in_the_crystal": [0.0, -0.35, 0.0], "in_the_film's_middle": [0.007, -0.301, 0.0]}, "about_that_shift": "The film's is the crystal's, plus the mean change in each middle cation's offset from the centre of the 8 anions that are its nearest in the unstrained crystal.", "that_shift_in_the_middle_along_the_crystal's_as_percent_of_it": 86}, "levels_eV": {"the_top's_vacuum_over_the_bottom's": {"r²SCAN+rVV10": 0.0, "r²SCAN": 0.0, "PBEsol": 0.0, "LDA": 0.0, "HSE06": 0.0}, "about_the_edges": "Against the vacuum beside each face. The film's own edges are its last filled and first empty levels, wherever in the film they lie. The crystal's edges are those of the bulk, placed by the mean potential at the middle layers' cations, so they leave out surface states and confinement.", "the_film's_own_edges": {"r²SCAN+rVV10": {"top": {"ionisation_energy": 7.86, "electron_affinity": 3.63}, "bottom": {"ionisation_energy": 7.86, "electron_affinity": 3.63}, "gap": 4.23}, "one-shot HSE06": {"top": {"ionisation_energy": 8.62, "electron_affinity": 3.19}, "bottom": {"ionisation_energy": 8.62, "electron_affinity": 3.19}, "gap": 5.43}, "HSE06": {"top": {"ionisation_energy": 8.59, "electron_affinity": 3.26}, "bottom": {"ionisation_energy": 8.59, "electron_affinity": 3.26}, "gap": 5.33}}, "the_crystal's_edges": {"r²SCAN+rVV10": {"top": {"ionisation_energy": 7.93, "electron_affinity": 3.63}, "bottom": {"ionisation_energy": 7.93, "electron_affinity": 3.63}, "gap": 4.3}, "one-shot HSE06": {"top": {"ionisation_energy": 8.69, "electron_affinity": 3.19}, "bottom": {"ionisation_energy": 8.69, "electron_affinity": 3.19}, "gap": 5.5}, "HSE06": {"top": {"ionisation_energy": 8.72, "electron_affinity": 3.28}, "bottom": {"ionisation_energy": 8.72, "electron_affinity": 3.28}, "gap": 5.44}}}, "r²SCAN+rVV10_structure": {"about": "Coordinations are Hoppe's effective ones, with their weighted bond lengths. An anion's charge is Bader's, with its hydrogens'. A face's anions are those down to 1.2 Å under its outer layer of cations.", "space_group_within_0.05_A": "Pc", "its_cut_leaves_two_like_faces": true, "the_crystal": {"coordination": 6.8, "bond_A": 2.131, "bader_charge_e": 2.67, "anions": ["4 O on 3 cations at 2.11 Å, -1.33 e", "4 O on 4 cations at 2.17 Å, -1.34 e"]}, "layers_of_cations_from_the_top": {"coordination": [4.8, 6.3, 6.6, 6.6, 6.3, 4.8], "bond_A": [2.038, 2.107, 2.121, 2.121, 2.107, 2.038], "bader_charge_e": [2.59, 2.66, 2.67, 2.67, 2.66, 2.59]}, "spacings_between_them_A": [2.743, 2.714, 2.705, 2.714, 2.743], "their_changes_from_the_crystal's_percent": [1.9, 0.9, 0.5, 0.9, 1.9], "each_face's_anions_and_any_foreign_ones_inside": {"top": ["2 O on 2 cations at 2.00 Å, -1.27 e", "1 O on 3 cations at 2.06 Å, -1.30 e", "1 O on 4 cations at 2.21 Å, -1.34 e"], "bottom": ["2 O on 2 cations at 2.00 Å, -1.27 e", "1 O on 3 cations at 2.06 Å, -1.30 e", "1 O on 4 cations at 2.21 Å, -1.34 e"]}, "cell_A": [[4.91, 0.0, 0.0], [0.0, 4.932, 0.0], [0.0, 0.0, 29.7]], "fractional_positions": {"O": "0.4950 0.9863 0.7651; 0.0081 0.5327 0.7586; 0.9494 0.0745 0.7023; 0.4720 0.4909 0.6924; 0.4696 0.9918 0.6754; 0.9407 0.5914 0.6626; 0.0720 0.1057 0.6123; 0.5401 0.4909 0.5965; 0.5429 0.9912 0.5864; 0.0747 0.6128 0.5693; 0.9236 0.1160 0.5220; 0.4568 0.4904 0.5041; 0.4568 0.9904 0.4959; 0.9236 0.6160 0.4780; 0.0747 0.1128 0.4307; 0.5429 0.4912 0.4136; 0.5401 0.9909 0.4035; 0.0720 0.6056 0.3877; 0.9408 0.0914 0.3374; 0.4697 0.4917 0.3246; 0.4721 0.9908 0.3076; 0.9495 0.5744 0.2977; 0.0080 0.0325 0.2414; 0.4950 0.4861 0.2349", "Zr": "0.2564 0.2442 0.7330; 0.7367 0.7561 0.7256; 0.7357 0.2421 0.6425; 0.2668 0.7441 0.6314; 0.2687 0.2401 0.5514; 0.7317 0.7412 0.5397; 0.7317 0.2412 0.4603; 0.2688 0.7401 0.4486; 0.2670 0.2441 0.3686; 0.7358 0.7420 0.3575; 0.7368 0.2560 0.2744; 0.2564 0.7441 0.2670"}}, "run_times": ["a crystal's r²SCAN+rVV10 relaxation in VASP, with steps from PET-MAD, 2 runs (12 atoms): 274 to 1,361 s each on 16 vCPUs (AMD EPYC).", "a crystal's r²SCAN+rVV10 relaxation in VASP, with steps from PET-MAD (12 atoms): 681 s on 8 vCPUs (AMD EPYC).", "a search of the faces with the learned potential PET-MAD, 2 runs (36 atoms): 125 to 139 s each on 16 vCPUs (AMD EPYC).", "a film's r²SCAN+rVV10 relaxation in VASP, with steps from PET-MAD (36 atoms): 468 s on 16 vCPUs (AMD EPYC).", "relaxations with the learned potential PET-MAD, 2 runs (36 atoms): 29 to 41 s each on 8 vCPUs (AMD EPYC, Intel Xeon).", "a film's single points in VASP, in r²SCAN+rVV10, r²SCAN, PBEsol and the LDA, with Bader's charges by critic2 (36 atoms): 648 s on 16 vCPUs (Intel Xeon).", "a film's one-shot HSE06 single point in VASP, after one in r²SCAN+rVV10 (36 atoms): 428 s on 16 vCPUs (AMD EPYC).", "a film's HSE06 single point in VASP, after one in r²SCAN+rVV10 (36 atoms): 2,276 s on 32 vCPUs (AMD EPYC).", "a crystal's single points in VASP, in r²SCAN+rVV10, r²SCAN, PBEsol and the LDA, with Bader's charges by critic2, 2 runs (12 atoms): 195 to 202 s each on 8 vCPUs (AMD EPYC, Intel Xeon).", "a crystal's one-shot HSE06 single point in VASP, after one in r²SCAN+rVV10, 4 runs (12 atoms): 94 to 197 s each on 8 vCPUs (AMD EPYC).", "a crystal's HSE06 single point in VASP, after one in r²SCAN+rVV10, 2 runs (12 atoms): 513 to 620 s each on 16 vCPUs (AMD EPYC, Intel Xeon).", "a crystal's single points in VASP, in r²SCAN+rVV10, r²SCAN, PBEsol and the LDA, with Bader's charges by critic2, 2 runs (12 atoms): 179 to 240 s each on 16 vCPUs (AMD EPYC).", "a crystal's HSE06 single point in VASP, after one in r²SCAN+rVV10, 2 runs (12 atoms): 1,148 to 1,197 s each on 32 vCPUs (AMD EPYC)."]}